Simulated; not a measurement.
{"formula": "Mn2SiO4", "space_group": "Pnma", "property": "the elastic constants, and the bulk, shear and Young's moduli", "method": {"name": "small strains, starting from the crystal as relaxed in revTPSS", "program": "VASP 6.6.1", "run_in": "revTPSS", "as_run": ["VASP strained the relaxed crystal, in revTPSS."], "in_general": "The cell is strained slightly along each independent direction, its atoms are relaxed, and the elastic constants are read from the stresses, in the ground state's own method and magnetic order. The moduli are Hill's means for a dense polycrystal at 0 K. They say how a perfect crystal gives at first, and nothing of when it yields or breaks. Our DFT code, VASP or ABINIT gives the forces and stresses, and our own scripts fit the constants to them. Outside our DFT code they also relax the atoms, and they correct VASP's stress for its cutoff."}, "notes": ["VASP strained the relaxed crystal, in revTPSS."], "caution": "Some of these results are doubtful; see the notes after them.", "structure": {"cell": {"a": 10.524, "b": 6.258, "c": 4.906}, "sites": [["Mn", "4a", 0, 0, 0], ["Mn", "4c", 0.2187, 0.25, 0.4836], ["Si", "4c", 0.4032, 0.25, 0.9259], ["O", "4c", 0.0487, 0.25, 0.7116], ["O", "4c", 0.4061, 0.25, 0.2588], ["O", "8d", 0.165, 0.5395, 0.2845]], "relaxed_in": "revTPSS", "starting_structure": "a measured one from the Crystallography Open Database"}, "values": {"bulk_modulus_in_GPa": null, "shear_modulus_in_GPa": null, "Young's_modulus_in_GPa": null}, "notes_on_the_results": {"notes": ["Stiffness: no reliable result. The energy jumps in a strained cell, as it does where the electrons end in another state, so the stresses give no reliable elastic constants.", "A linear fit to the stresses all the same gives, in GPa, C₁₁ = −70.9, C₁₂ = 2.0, C₁₃ = −141, C₂₂ = 544, C₂₃ = 299, C₃₃ = 235, C₄₄ = 38.4, C₅₅ = 49.0, C₆₆ = 37.2 (atoms relaxed under strains of about 1%, x along a and y in the plane of a and b). By those the crystal would be mechanically unstable. These numbers may be far off, and don't count as results."]}, "run_times": {"this_calculation": ["The learned potential PET-OMat, finite-difference Hessian to precondition DFT's relaxation, 7 runs (28 atoms): 10 to 13 s each on 4 vCPUs (Intel Xeon), summing to 77 s.", "VASP, revTPSS relaxation in a fixed cell for the elastic constants, 9 runs (28 atoms, 60 k-points, spin-polarised): from 50 min (6 steps) to 3.4 h (5 steps) on 32 vCPUs (AMD EPYC), summing to 20 h.", "Together these used 627 vCPU-hours."]}}